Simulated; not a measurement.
{"formula": "Tl4IBr3", "space_group": "Cmmm", "property": "refractive index and optical absorption", "method": {"name": "r²SCAN+rVV10 by independent particles, moved to HSE06's gap, without excitons, local fields, phonons or spin–orbit coupling", "program": "dft", "known_error": "In our tests on 54 crystals with direct gaps over 1.2 eV, it missed the refractive index measured below the gap by 3% on average, while Abbe numbers were about a quarter too high, and absorption near the edge was often only half the measured."}, "notes": ["If p, d or f levels of Tl and I form a band edge, spin–orbit coupling mixes them, which can brighten a weak or forbidden transition, though not one that parity forbids, and can shrink the spread between polarisations.", "The onsets share the error of HSE06's gap. In our tests on ten halides of Tl or Pb, HSE06 without spin–orbit coupling missed the measured gap by 0.3 eV on average, either way.", "In our tests on five halides of Tl or Pb, HSE06's gap with the coupling was 0.4 to 1.0 eV narrower than the measured one.", "The remaining notes are on the crystal's structure and ground state.", "Without spin–orbit coupling, the gap in r²SCAN+rVV10 of a halide of Tl or Pb is typically about 10% too narrow.", "With spin–orbit coupling a gap in r²SCAN+rVV10 is usually too narrow, so it needn't be nearer the real one than the gap without."], "caution": "Some of these results are doubtful; see the notes after them.", "structure": {"cell": {"a": 9.435, "b": 13.388, "c": 4.746}, "sites": [["Tl", "4g", 0.2377, 0, 0], ["Tl", "4j", 0, 0.2441, 0.5], ["I", "2c", 0.5, 0, 0.5], ["Br", "2d", 0, 0, 0.5], ["Br", "4e", 0.25, 0.25, 0]], "relaxed_in": "r²SCAN+rVV10", "starting_structure": "a calculated one from the Alexandria database"}, "values": {"refractive_index_at_long_wavelengths": 2.26, "electronic_permittivity": 5.1, "refractive_index_at_589_nm": 2.41, "birefringence_at_long_wavelengths": 0.003, "birefringence_at_589_nm": 0.004, "abbe_number": null, "onset_of_direct_absorption_at_1_per_μm_eV": 2.76, "onset_above_band_gap_eV": 0.27, "onset_of_direct_absorption_at_10_per_μm_eV": 3.65, "direct_absorption_at_589_nm_per_μm": 0, "efficiency_of_an_ideal_solar_cell_0.5_μm_thick_by_direct_absorption_percent": 7.8}, "ground_state": {"method": "r²SCAN+rVV10", "program": "dft", "energy_above_hull_meV_per_atom": 36, "magnetic_order": "none"}, "notes_on_the_results": {"notes": ["Every transition is moved up by 0.40 eV, which makes the least direct gap 2.49 eV, as in HSE06. That is also its band gap.", "The transition across r²SCAN+rVV10's least direct gap, at Γ, is weak: its Kane energy 2|p|²/m is 0.23 eV, as a mean over polarisations (0.00 along a, 0.70 along b and 0.00 along c). The first transition at that point whose mean Kane energy is 1 eV or more lies 0.24 eV higher.", "Some polarisation reaches 1 per μm at 2.75 eV, and at 2.83 eV all of them do, a spread of 0.08 eV. By axis, it is first reached at 2.75 eV along a, 2.83 eV along b and 2.76 eV along c.", "Up to 9 eV, the mean ε₂, smoothed by 0.1 eV, has a peak of 12 at 5.2 eV.", "The mean index rises by 0.1484 from 656 to 486 nm, for an Abbe number of 9.5, which doesn't count, since the crystal absorbs at or near those wavelengths.", "Sunlight (AM1.5G) offers 6.3 mA/cm² above the band gap of 2.49 eV, of which a film 500 nm thick on a mirror, with no reflection at its front, absorbs 3.9. With only the radiative loss of a perfect absorber with that gap, a film's efficiency would be 7.8%.", "Spin–orbit coupling, which is left out, narrows the least direct gap by 0.29 eV, and may move the onsets by as much."]}, "run_times": {"this_property": ["HSE06 single point with band energies (8 atoms, 45 k-points, bands at 3 k-points): 15 s on 16 vCPUs (Intel Xeon).", "r²SCAN+rVV10 single point with independent-particle optics (8 atoms, 54 k-points, 96 bands, k·p interpolation between the k-points): 28 s on 4 vCPUs (AMD EPYC).", "r²SCAN+rVV10 single point with independent-particle optics (8 atoms, 54 k-points, 1 k-point for the optics, 18 empty bands): 15 s on 4 vCPUs (AMD EPYC).", "Together these used 6.9 vCPU-minutes."]}}